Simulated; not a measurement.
{"series": "Capture at the (+5/+4) level of interstitial Ta, in several hosts", "what_changes": "the host", "about": "These values are gathered from the members' own records, and the series may have further members that aren't given here. A pair of members is compared in the methods that have both. The methods disagree on it if two put it in opposite orders, each by more than any stated margin, and it's otherwise too close to tell if one is within that margin. Signs are counted likewise. A percentage is null where the mean size is within the margin. Agreement between methods doesn't show that they're right.", "quantities": [{"quantity": "the level above the valence band, in eV", "methods_and_checks": ["DFT, in supercells of 120 to 224 sites, with the screened hybrid HSE06, r²SCAN with 1/ε∞ of exact exchange (DD-r²SCAN), the middle-range hybrid HISS and plain r²SCAN. Each has its own band edges and its own curves, along the line between the two charges' minima. A small v is a vacancy. HSE06's levels passed their lab check, missing 55 measured ones, mostly in Si, Ge and GaN, by 0.13 eV on average (10% of the gap), while HISS's and r²SCAN's failed it. HSE06's differences within a host missed by 0.14 eV, nearly their own mean size, its only three in oxides were about 0.4 eV too shallow, and no gate oxide or silicon nitride was checked."], "members": [{"member": "Ta_i in wurtzite GaN", "note": "Its own record has further notes. The search for starts, in HSE06 or r²SCAN, met a state well under its own lowest Ta_i(+5), at this charge or another, in which the host had rearranged further or another defect had formed. That state wasn't taken as a start.", "HSE06": 0.68, "DD-r²SCAN": 0.83, "HISS": 0.97, "r²SCAN": 0.16}, {"member": "Ta_i in monoclinic HfO₂", "note": "Its own record has further notes.", "HSE06": 2.21, "DD-r²SCAN": 2.59, "HISS": 2.68, "r²SCAN": 1.5}], "agreement": {"margin": 0.03, "all methods": {"on_each_member's_sign": {"agree": 2, "disagree": 0}, "on_each_pair's_order": {"agree": 1, "disagree": 0}}, "DD-r²SCAN against HSE06": {"on_each_member's_sign": {"agree": 2, "disagree": 0}, "on_each_pair's_order": {"agree": 1, "disagree": 0}, "mean_difference": 0.265, "mean_absolute_difference_as_percent_of_the_mean_size": 18.3, "mean_absolute_difference_in_changes_between_members_as_percent_of_their_mean_size": 15.0}, "HISS against HSE06": {"on_each_member's_sign": {"agree": 2, "disagree": 0}, "on_each_pair's_order": {"agree": 1, "disagree": 0}, "mean_difference": 0.38, "mean_absolute_difference_as_percent_of_the_mean_size": 26.3, "mean_absolute_difference_in_changes_between_members_as_percent_of_their_mean_size": 11.8}, "r²SCAN against HSE06": {"on_each_member's_sign": {"agree": 2, "disagree": 0}, "on_each_pair's_order": {"agree": 1, "disagree": 0}, "mean_difference": -0.615, "mean_absolute_difference_as_percent_of_the_mean_size": 42.6, "mean_absolute_difference_in_changes_between_members_as_percent_of_their_mean_size": 12.4}}}, {"quantity": "the mean of the two charges' relaxation energies, in eV", "methods_and_checks": ["DFT, in supercells of 120 to 224 sites, with the screened hybrid HSE06, r²SCAN with 1/ε∞ of exact exchange (DD-r²SCAN), the middle-range hybrid HISS and plain r²SCAN. Each has its own band edges and its own curves, along the line between the two charges' minima. A small v is a vacancy. These missed their lab check: 20 in HSE06, mostly in GaN, were too large by 0.17 eV on average (53% of their mean), as an offset and not a factor, though changes within a host were good to 28%."], "members": [{"member": "Ta_i in wurtzite GaN", "note": "Its own record has further notes.", "HSE06": 0.74, "HISS": 0.8, "r²SCAN": 0.72}, {"member": "Ta_i in monoclinic HfO₂", "note": "Its own record has further notes.", "HSE06": 0.94, "DD-r²SCAN": 0.98, "HISS": 1.01, "r²SCAN": 0.88}]}, {"quantity": "the classical barrier to capturing an electron, in eV, where the level is in the gap and the curves give one under 2.5", "methods_and_checks": ["DFT, in supercells of 120 to 224 sites, with the screened hybrid HSE06, r²SCAN with 1/ε∞ of exact exchange (DD-r²SCAN), the middle-range hybrid HISS and plain r²SCAN. Each has its own band edges and its own curves, along the line between the two charges' minima. A small v is a vacancy. These missed their lab check: half of 16 in HSE06 were 0.12 to 2.3 eV where the measured activation energy is under 0.09, so a high one doesn't show that the real capture is slow."], "members": [{"member": "Ta_i in wurtzite GaN", "note": "Its own record has further notes. HSE06's, DD-r²SCAN's, HISS's and r²SCAN's rest on an extended curve."}, {"member": "Ta_i in monoclinic HfO₂", "note": "Its own record has further notes. HSE06's, DD-r²SCAN's and r²SCAN's rest on an extended curve."}]}, {"quantity": "the classical barrier to capturing a hole, in eV, where the level is in the gap and the curves give one under 2.5", "methods_and_checks": ["DFT, in supercells of 120 to 224 sites, with the screened hybrid HSE06, r²SCAN with 1/ε∞ of exact exchange (DD-r²SCAN), the middle-range hybrid HISS and plain r²SCAN. Each has its own band edges and its own curves, along the line between the two charges' minima. A small v is a vacancy. These missed their lab check: half of 16 in HSE06 were 0.12 to 2.3 eV where the measured activation energy is under 0.09, so a high one doesn't show that the real capture is slow."], "members": [{"member": "Ta_i in wurtzite GaN", "note": "Its own record has further notes.", "HSE06": 0.0, "DD-r²SCAN": 0.0, "HISS": 0.02}, {"member": "Ta_i in monoclinic HfO₂", "note": "Its own record has further notes."}]}]}